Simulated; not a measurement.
{"series": "A free film of a compound in the phase monoclinic (P2₁/c) with (001) faces, 6 layers of cations thick, at its crystal's own lattice, with 2 × (O added as a peroxide) on each face of the cell", "what_changes": "the compound", "about": "These values are gathered from the members' own records, and the series may have further members that aren't given here. A pair of members is compared in the methods that have both. The methods disagree on it if two put it in opposite orders, each by more than any stated margin, and it's otherwise too close to tell if one is within that margin. Signs are counted likewise. A percentage is null where the mean size is within the margin. Agreement between methods doesn't show that they're right.", "quantities": [{"quantity": "the mean surface energy of its two faces, against free O2 at 0 K, in J/m²", "methods_and_checks": ["Single points, in VASP unless another code is named, on r²SCAN+rVV10 structures that the learned potential PET-MAD searched, at 0 K with static nuclei. One-shot HSE06 is HSE06's energy and levels on r²SCAN+rVV10's orbitals, without self-consistency. It hasn't been checked against measurements. A search with twice the effort, from another seed, found a lower form, by over 0.02 J/m², in 3 of 34 films with an ending or moved ions that keep their phase. The largest gain was 0.09 J/m², or 8% of their mean surface energy. The records give the forms so found, but a film with no such start may have missed as much."], "members": [{"member": "HfO2", "r²SCAN+rVV10": 2.305, "r²SCAN": 2.167, "PBEsol": 1.915, "LDA": 1.848, "one-shot HSE06": 2.179, "HSE06": 2.167}, {"member": "ZrO2", "r²SCAN+rVV10": 2.097, "r²SCAN": 1.972, "PBEsol": 1.722, "LDA": 1.664, "one-shot HSE06": 1.993, "HSE06": 1.977}, {"member": "Hf0.5Zr0.5O2", "r²SCAN+rVV10": 2.195, "r²SCAN": 2.064, "PBEsol": 1.815, "LDA": 1.75, "one-shot HSE06": 2.082, "HSE06": 2.068}], "agreement": {"margin": 0.02, "all methods": {"on_each_member's_sign": {"agree": 3, "disagree": 0}, "on_each_pair's_order": {"agree": 3, "disagree": 0}}, "r²SCAN against r²SCAN+rVV10": {"on_each_member's_sign": {"agree": 3, "disagree": 0}, "on_each_pair's_order": {"agree": 3, "disagree": 0}, "mean_difference": -0.131, "mean_absolute_difference_as_percent_of_the_mean_size": 6.0, "mean_absolute_difference_in_changes_between_members_as_percent_of_their_mean_size": 6.3}, "PBEsol against r²SCAN+rVV10": {"on_each_member's_sign": {"agree": 3, "disagree": 0}, "on_each_pair's_order": {"agree": 3, "disagree": 0}, "mean_difference": -0.382, "mean_absolute_difference_as_percent_of_the_mean_size": 17.4, "mean_absolute_difference_in_changes_between_members_as_percent_of_their_mean_size": 7.2}, "LDA against r²SCAN+rVV10": {"on_each_member's_sign": {"agree": 3, "disagree": 0}, "on_each_pair's_order": {"agree": 3, "disagree": 0}, "mean_difference": -0.445, "mean_absolute_difference_as_percent_of_the_mean_size": 20.2, "mean_absolute_difference_in_changes_between_members_as_percent_of_their_mean_size": 11.5}, "one-shot HSE06 against r²SCAN+rVV10": {"on_each_member's_sign": {"agree": 3, "disagree": 0}, "on_each_pair's_order": {"agree": 3, "disagree": 0}, "mean_difference": -0.114, "mean_absolute_difference_as_percent_of_the_mean_size": 5.2, "mean_absolute_difference_in_changes_between_members_as_percent_of_their_mean_size": 10.6}, "HSE06 against r²SCAN+rVV10": {"on_each_member's_sign": {"agree": 3, "disagree": 0}, "on_each_pair's_order": {"agree": 3, "disagree": 0}, "mean_difference": -0.128, "mean_absolute_difference_as_percent_of_the_mean_size": 5.8, "mean_absolute_difference_in_changes_between_members_as_percent_of_their_mean_size": 8.7}}}, {"quantity": "the film's energy over the compound's usual crystal, against free O2 at 0 K, in meV per cation", "methods_and_checks": ["Single points, in VASP unless another code is named, on r²SCAN+rVV10 structures that the learned potential PET-MAD searched, at 0 K with static nuclei. One-shot HSE06 is HSE06's energy and levels on r²SCAN+rVV10's orbitals, without self-consistency. It hasn't been checked against measurements. A search with twice the effort, from another seed, found a lower form, by over 0.02 J/m², in 3 of 34 films with an ending or moved ions that keep their phase. The largest gain was 0.09 J/m², or 8% of their mean surface energy. The records give the forms so found, but a film with no such start may have missed as much."], "members": [{"member": "HfO2", "r²SCAN+rVV10": 632.1, "r²SCAN": 594.4, "PBEsol": 525.3, "LDA": 506.9, "one-shot HSE06": 597.6, "HSE06": 594.3}, {"member": "ZrO2", "r²SCAN+rVV10": 585.7, "r²SCAN": 550.6, "PBEsol": 480.9, "LDA": 464.8, "one-shot HSE06": 556.5, "HSE06": 552.1}, {"member": "Hf0.5Zr0.5O2", "r²SCAN+rVV10": 607.9, "r²SCAN": 571.6, "PBEsol": 502.3, "LDA": 484.6, "one-shot HSE06": 576.4, "HSE06": 572.5}], "agreement": {"margin": 3.0, "all methods": {"on_each_member's_sign": {"agree": 3, "disagree": 0}, "on_each_pair's_order": {"agree": 3, "disagree": 0}}, "r²SCAN against r²SCAN+rVV10": {"on_each_member's_sign": {"agree": 3, "disagree": 0}, "on_each_pair's_order": {"agree": 3, "disagree": 0}, "mean_difference": -36.4, "mean_absolute_difference_as_percent_of_the_mean_size": 6.0, "mean_absolute_difference_in_changes_between_members_as_percent_of_their_mean_size": 5.6}, "PBEsol against r²SCAN+rVV10": {"on_each_member's_sign": {"agree": 3, "disagree": 0}, "on_each_pair's_order": {"agree": 3, "disagree": 0}, "mean_difference": -106.0, "mean_absolute_difference_as_percent_of_the_mean_size": 17.4, "mean_absolute_difference_in_changes_between_members_as_percent_of_their_mean_size": 4.3}, "LDA against r²SCAN+rVV10": {"on_each_member's_sign": {"agree": 3, "disagree": 0}, "on_each_pair's_order": {"agree": 3, "disagree": 0}, "mean_difference": -123.0, "mean_absolute_difference_as_percent_of_the_mean_size": 20.2, "mean_absolute_difference_in_changes_between_members_as_percent_of_their_mean_size": 9.3}, "one-shot HSE06 against r²SCAN+rVV10": {"on_each_member's_sign": {"agree": 3, "disagree": 0}, "on_each_pair's_order": {"agree": 3, "disagree": 0}, "mean_difference": -31.7, "mean_absolute_difference_as_percent_of_the_mean_size": 5.2, "mean_absolute_difference_in_changes_between_members_as_percent_of_their_mean_size": 11.4}, "HSE06 against r²SCAN+rVV10": {"on_each_member's_sign": {"agree": 3, "disagree": 0}, "on_each_pair's_order": {"agree": 3, "disagree": 0}, "mean_difference": -35.6, "mean_absolute_difference_as_percent_of_the_mean_size": 5.8, "mean_absolute_difference_in_changes_between_members_as_percent_of_their_mean_size": 9.1}}}, {"quantity": "the film's gap, in eV", "methods_and_checks": ["Single points, in VASP unless another code is named, on r²SCAN+rVV10 structures that the learned potential PET-MAD searched, at 0 K with static nuclei. One-shot HSE06 is HSE06's energy and levels on r²SCAN+rVV10's orbitals, without self-consistency. The crystals' ionisation energies in HSE06, one-shot or self-consistent, against 9 from photoemission on oxides and GaN: 7% off on average (our mark is 10%), and 3 are too large in size; the changes between them are 71% off (mark 50%), and 24 of 27 go the right way. This missed our marks. A search with twice the effort, from another seed, found a lower form, by over 0.02 J/m², in 3 of 34 films with an ending or moved ions that keep their phase. The largest gain was 0.09 J/m², or 8% of their mean surface energy. The records give the forms so found, but a film with no such start may have missed as much. One-shot gaps are wider than self-consistent ones by 10% in TiO2, 32% in CeO2, and within 5% of them in our other compounds that had both."], "members": [{"member": "HfO2", "r²SCAN+rVV10": 3.53, "one-shot HSE06": 4.89, "HSE06": 4.73}, {"member": "ZrO2", "r²SCAN+rVV10": 3.16, "one-shot HSE06": 4.49, "HSE06": 4.33}, {"member": "Hf0.5Zr0.5O2", "r²SCAN+rVV10": 3.24, "one-shot HSE06": 4.59, "HSE06": 4.43}], "agreement": {"margin": 0.05, "all methods": {"on_each_member's_sign": {"agree": 3, "disagree": 0}, "on_each_pair's_order": {"agree": 3, "disagree": 0}}, "one-shot HSE06 against r²SCAN+rVV10": {"on_each_member's_sign": {"agree": 3, "disagree": 0}, "on_each_pair's_order": {"agree": 3, "disagree": 0}, "mean_difference": 1.35, "mean_absolute_difference_as_percent_of_the_mean_size": 40.7, "mean_absolute_difference_in_changes_between_members_as_percent_of_their_mean_size": 8.1}, "HSE06 against r²SCAN+rVV10": {"on_each_member's_sign": {"agree": 3, "disagree": 0}, "on_each_pair's_order": {"agree": 3, "disagree": 0}, "mean_difference": 1.19, "mean_absolute_difference_as_percent_of_the_mean_size": 35.9, "mean_absolute_difference_in_changes_between_members_as_percent_of_their_mean_size": 8.1}}}, {"quantity": "the crystal's ionisation energy through the film's faces, as their mean, in eV", "methods_and_checks": ["Single points, in VASP unless another code is named, on r²SCAN+rVV10 structures that the learned potential PET-MAD searched, at 0 K with static nuclei. One-shot HSE06 is HSE06's energy and levels on r²SCAN+rVV10's orbitals, without self-consistency. The crystals' ionisation energies in HSE06, one-shot or self-consistent, against 9 from photoemission on oxides and GaN: 7% off on average (our mark is 10%), and 3 are too large in size; the changes between them are 71% off (mark 50%), and 24 of 27 go the right way. This missed our marks. A search with twice the effort, from another seed, found a lower form, by over 0.02 J/m², in 3 of 34 films with an ending or moved ions that keep their phase. The largest gain was 0.09 J/m², or 8% of their mean surface energy. The records give the forms so found, but a film with no such start may have missed as much. One-shot gaps are wider than self-consistent ones by 10% in TiO2, 32% in CeO2, and within 5% of them in our other compounds that had both."], "members": [{"member": "HfO2", "r²SCAN+rVV10": 8.9, "one-shot HSE06": 9.64, "HSE06": 9.71}, {"member": "ZrO2", "r²SCAN+rVV10": 8.81, "one-shot HSE06": 9.54, "HSE06": 9.64}, {"member": "Hf0.5Zr0.5O2", "r²SCAN+rVV10": 8.83, "one-shot HSE06": 9.56, "HSE06": 9.64}], "agreement": {"margin": 0.05, "all methods": {"on_each_member's_sign": {"agree": 3, "disagree": 0}, "on_each_pair's_order": {"agree": 2, "disagree": 0, "too_close_to_tell": 1}}, "one-shot HSE06 against r²SCAN+rVV10": {"on_each_member's_sign": {"agree": 3, "disagree": 0}, "on_each_pair's_order": {"agree": 2, "disagree": 0, "too_close_to_tell": 1}, "mean_difference": 0.733, "mean_absolute_difference_as_percent_of_the_mean_size": 8.3, "mean_absolute_difference_in_changes_between_members_as_percent_of_their_mean_size": 11.1}, "HSE06 against r²SCAN+rVV10": {"on_each_member's_sign": {"agree": 3, "disagree": 0}, "on_each_pair's_order": {"agree": 2, "disagree": 0, "too_close_to_tell": 1}, "mean_difference": 0.817, "mean_absolute_difference_as_percent_of_the_mean_size": 9.2, "mean_absolute_difference_in_changes_between_members_as_percent_of_their_mean_size": 22.2}}}, {"quantity": "the energy of the change from the bare film, against free O2 at 0 K, in eV for each (O added as a peroxide)", "methods_and_checks": ["Single points, in VASP unless another code is named, on r²SCAN+rVV10 structures that the learned potential PET-MAD searched, at 0 K with static nuclei. One-shot HSE06 is HSE06's energy and levels on r²SCAN+rVV10's orbitals, without self-consistency. It hasn't been checked against measurements. A search with twice the effort, from another seed, found a lower form, by over 0.02 J/m², in 3 of 34 films with an ending or moved ions that keep their phase. The largest gain was 0.09 J/m², or 8% of their mean surface energy. The records give the forms so found, but a film with no such start may have missed as much."], "members": [{"member": "HfO2", "r²SCAN+rVV10": 0.223, "r²SCAN": 0.329, "PBEsol": 0.178, "LDA": -0.115, "one-shot HSE06": 0.463, "HSE06": 0.456}, {"member": "ZrO2", "r²SCAN+rVV10": 0.228, "r²SCAN": 0.328, "PBEsol": 0.147, "LDA": -0.147, "one-shot HSE06": 0.433, "HSE06": 0.42}, {"member": "Hf0.5Zr0.5O2", "r²SCAN+rVV10": 0.225, "r²SCAN": 0.328, "PBEsol": 0.162, "LDA": -0.129, "one-shot HSE06": 0.448, "HSE06": 0.438}], "agreement": {"margin": 0.03, "all methods": {"on_each_member's_sign": {"agree": 0, "disagree": 3}, "on_each_pair's_order": {"agree": 0, "disagree": 0, "too_close_to_tell": 3}}, "r²SCAN against r²SCAN+rVV10": {"on_each_member's_sign": {"agree": 3, "disagree": 0}, "on_each_pair's_order": {"agree": 0, "disagree": 0, "too_close_to_tell": 3}, "mean_difference": 0.103, "mean_absolute_difference_as_percent_of_the_mean_size": 45.7, "mean_absolute_difference_in_changes_between_members_as_percent_of_their_mean_size": null}, "PBEsol against r²SCAN+rVV10": {"on_each_member's_sign": {"agree": 3, "disagree": 0}, "on_each_pair's_order": {"agree": 0, "disagree": 0, "too_close_to_tell": 3}, "mean_difference": -0.063, "mean_absolute_difference_as_percent_of_the_mean_size": 28.0, "mean_absolute_difference_in_changes_between_members_as_percent_of_their_mean_size": null}, "LDA against r²SCAN+rVV10": {"on_each_member's_sign": {"agree": 0, "disagree": 3}, "on_each_pair's_order": {"agree": 0, "disagree": 0, "too_close_to_tell": 3}, "mean_difference": -0.356, "mean_absolute_difference_as_percent_of_the_mean_size": 157.8, "mean_absolute_difference_in_changes_between_members_as_percent_of_their_mean_size": null}, "one-shot HSE06 against r²SCAN+rVV10": {"on_each_member's_sign": {"agree": 3, "disagree": 0}, "on_each_pair's_order": {"agree": 0, "disagree": 0, "too_close_to_tell": 3}, "mean_difference": 0.223, "mean_absolute_difference_as_percent_of_the_mean_size": 98.8, "mean_absolute_difference_in_changes_between_members_as_percent_of_their_mean_size": null}, "HSE06 against r²SCAN+rVV10": {"on_each_member's_sign": {"agree": 3, "disagree": 0}, "on_each_pair's_order": {"agree": 0, "disagree": 0, "too_close_to_tell": 3}, "mean_difference": 0.213, "mean_absolute_difference_as_percent_of_the_mean_size": 94.4, "mean_absolute_difference_in_changes_between_members_as_percent_of_their_mean_size": null}}}, {"quantity": "the mean surface stress, in N/m", "methods_and_checks": ["Single points, in VASP unless another code is named, on r²SCAN+rVV10 structures that the learned potential PET-MAD searched, at 0 K with static nuclei. One-shot HSE06 is HSE06's energy and levels on r²SCAN+rVV10's orbitals, without self-consistency. It hasn't been checked against measurements. A search with twice the effort, from another seed, found a lower form, by over 0.02 J/m², in 3 of 34 films with an ending or moved ions that keep their phase. The largest gain was 0.09 J/m², or 8% of their mean surface energy. The records give the forms so found, but a film with no such start may have missed as much."], "members": [{"member": "HfO2", "r²SCAN+rVV10": 0.87}, {"member": "ZrO2", "r²SCAN+rVV10": 0.92}, {"member": "Hf0.5Zr0.5O2", "r²SCAN+rVV10": 0.83}]}]}